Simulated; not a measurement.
{"formula": "ZnZrN2", "space_group": "P3m1", "property": "piezoelectric response", "method": {"name": "r²SCAN, from the Berry phases and stresses of strained cells, the Born charges and the vibrations at Γ, at 0 K", "program": "dft", "known_error": "In our tests of r²SCAN on three crystals like wurtzite, d₃₃ was 2 to 20% from the measured one, and a soft crystal's coefficients, or those whose electrons' and atoms' parts largely cancel, can be much further off."}, "notes": ["The coefficients are the independent ones of one domain, in Voigt's notation, with x along a and y in the plane of a and b. e is for a held strain, and d for a free crystal.", "The remaining notes are on the crystal's structure and ground state.", "The gap in r²SCAN is typically 20 to 30% too narrow, by our tests."], "structure": {"cell": {"a": 3.279, "c": 5.275}, "sites": [["Zn", "1a", 0, 0, 0], ["Zr", "1b", "1/3", "2/3", 0.448], ["N", "1a", 0, 0, 0.6332], ["N", "1c", "2/3", "1/3", 0.1899]], "relaxed_in": "r²SCAN", "starting_structure": "a calculated one from the Materials Project"}, "values": {"largest_longitudinal_e_C_per_m2": 2.28, "largest_longitudinal_d_pC_per_N": 11.9, "largest_shear_d_pC_per_N": 23.3, "size_of_hydrostatic_d_pC_per_N": 0.7, "largest_longitudinal_g_mV_m_per_N": 30.0, "largest_thickness_coupling_k2_percent": 3.7, "largest_shear_thickness_coupling_k2_percent": 8.4, "largest_clamped_film_e31f_C_per_m2": 2.71, "largest_harvesting_figure_GPa": 17.6, "e_C_per_m2": {"e15": 1.01, "e22": -1.97, "e31": 0.06, "e33": -0.49}, "d_pC_per_N": {"d15": 16.5, "d22": -8.2, "d31": 0.4, "d33": -1.6}, "elastic_constants_GPa": {"C11": 365, "C12": 137, "C13": 94.5, "C33": 362, "C44": 55.2, "C14": 6.2}}, "ground_state": {"method": "r²SCAN", "program": "dft", "energy_above_hull_meV_per_atom": 0, "magnetic_order": "none"}, "notes_on_the_results": {"notes": ["The longitudinal e is largest in size along (x, y, z) = (0.00, −0.96, 0.27), at +2.28 C/m². Of that, −0.81 comes from the electrons with the atoms held, and +3.09 from the atoms' shifts, to which the vibration at 271 cm⁻¹ (86% N, by kinetic energy) gives +2.11.", "A plate's most nearly longitudinal thickness vibration has a coupling k² of up to 3.7%, with the plate's normal along (x, y, z) = (0.00, −0.89, 0.45). Along it, the static permittivity with the cell held is 41.0, and the stiffness against stretching is 321 GPa. A shear thickness vibration's k² is up to 8.4%, with the normal along a.", "In a film that its substrate holds in the plane, the transverse coefficient e₃₁,f, which is the charge on its faces for a stretch in the plane, is up to 2.71 C/m² in size, with the film's normal along (x, y, z) = (0.00, −0.97, 0.23). The harvesting figure e₃₁,f²/ε is up to 17.6 GPa, with the normal along (x, y, z) = (0.00, −0.94, 0.35), where the film's relative permittivity is 45.7.", "In size, the largest longitudinal d is 11.9 pC/N, along (x, y, z) = (0.00, −0.92, 0.38). The largest voltage coefficient g of a plate with electrodes on its faces, which is d over the free crystal's permittivity, both along its normal, is 30.0 mV m/N, along (x, y, z) = (0.00, −0.83, 0.56). The largest shear coefficient of any cut is 23.3 pC/N in size, with the field along a, and the shear in a plane that contains the field. The hydrostatic coefficient, which is the polarisation that an equal pressure on all sides gives, is 0.7 pC/N in size. For a field along the polar axis, in whichever sense gives the larger result, the least of the three principal strain coefficients is −0.4 pC/N. That is no further from zero than its error of 0.8 pC/N, so its sign isn't settled."]}, "run_times": {"this_property": ["r²SCAN DFPT Γ-point phonons, permittivity and Born charges with their ground state (4 atoms, 240 k-points, 960-point k-mesh for the field's response in a reduced basis): 3.8 min on 4 vCPUs (AMD EPYC).", "r²SCAN single point with Berry-phase polarisation, 5 runs (4 atoms, 320 k-points): 6 to 13 s each on 4 vCPUs (AMD EPYC), summing to 49 s.", "Together these used 18 vCPU-minutes."]}}